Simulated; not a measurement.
{"formula": "PbYInCl6", "space_group": "P-31c", "property": "spin–orbit splittings at the band edges", "method": {"name": "r²SCAN with spin–orbit coupling", "program": "dft", "known_error": "In our tests on 11 semiconductors with no atom heavier than tellurium, r²SCAN's split-off energies were typically 5% under the measured ones (in Carrier and Wei, arXiv:cond-mat/0403409), while its gaps are usually too narrow, and its spin splittings have had only one test against measurement (Sakano et al., arXiv:1205.3005)."}, "notes": ["The bands, and so the gap, were made self-consistent with spin–orbit coupling, with no atom moved.", "The crystal has an inversion, which with time reversal keeps every level twofold, so no band's spins are split.", "Coordinates of k are in the reciprocal axes of the conventional cell.", "The remaining notes are on the crystal's structure and ground state.", "The gap of a halide in r²SCAN+rVV10 is typically 25 to 35% too narrow, by our tests.", "With spin–orbit coupling a gap in r²SCAN+rVV10 is usually too narrow, so it needn't be nearer the real one than the gap without."], "structure": {"cell": {"a": 7.281, "c": 12.566}, "sites": [["Pb", "2c", "1/3", "2/3", 0.25], ["Y", "2d", "2/3", "1/3", 0.25], ["In", "2b", 0, 0, 0], ["Cl", "12i", 0.0253, 0.3807, 0.6294]], "relaxed_in": "r²SCAN+rVV10", "starting_structure": "a calculated one from the Alexandria database"}, "values": {"r²SCAN_gap_without_the_coupling_eV": 3.8, "r²SCAN_gap_with_the_coupling_eV": 3.06, "valence_top_at": "Γ", "conduction_bottom_at": "near k = (0.33, 0.33, 0.17)", "valence_spin_splitting_meV": 0, "valence_spin_splitting_coefficient_α_eV_Å": 0, "conduction_spin_splitting_meV": 0, "conduction_spin_splitting_coefficient_α_eV_Å": 0}, "ground_state": {"method": "r²SCAN+rVV10", "program": "dft", "energy_above_hull_meV_per_atom": 55, "magnetic_order": "none"}, "notes_on_the_results": {"notes": ["Without the coupling, the conduction edge at Γ has three levels within 327 meV. With it, the second pair of levels there lies 141 meV higher than the first, and the third 946 meV higher. The closest fit to one threefold level has a split-off energy of 841 meV, with the reverse of the coupling's sign in p orbitals. That doesn't count as a value, since levels so far apart may be unrelated, and fit by chance.", "Without the coupling, the valence edge isn't a threefold level that lies clear of the other bands, so it gets no split-off energy."]}, "run_times": {"this_property": ["r²SCAN single point, 2 runs (18 atoms): 16 s (32 k-points) and 20 s (75 k-points) on 4 vCPUs (Intel Xeon).", "r²SCAN single point with band energies (18 atoms, 32 k-points, bands at 24 k-points): 10 s on 16 vCPUs (Intel Xeon).", "r²SCAN single point with band energies (18 atoms, 32 k-points, bands at 3 k-points): 17 s on 4 vCPUs (Intel Xeon).", "r²SCAN+SOC single point with band energies (18 atoms, 32 k-points, with a search for the band edges over many further k-points): 31 s on 16 vCPUs (Intel Xeon).", "Together these used 14 vCPU-minutes."]}}